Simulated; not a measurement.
{"formula": "Ti2Nb3Mo4", "space_group": "P-3m1", "property": "optical response and colour of a metal", "method": {"name": "r²SCAN", "program": "dft", "known_error": "In our tests on 21 metals, its reflectance near 633 nm missed the measured one by 4 percentage points in the median, but by 19 to 28 in copper, TiN and AuAl₂, and in an earlier test by 38 in VN."}, "notes": ["The spectrum is that of independent particles, without local fields or spin–orbit coupling. The free electrons' damping isn't calculated, but taken as 0.1 eV. The transitions between bands are smeared by 0.1 eV, and their lifetimes, which would smooth peaks and dips, are left out.", "A reflectance is a flat surface's at normal incidence, and the colour is that of its mirror reflection in daylight. They and ε are means over polarisations. The film is free-standing and has that mean ε, and the sunlight is AM1.5G. The sphere is far smaller than the wavelength, and a value for a range is a mean over photon energy.", "The lowest plasmon is taken as the first energy at which ε₁ rises through zero with an ε₂ under 2, or under 5 if that zero is sharp. The strongest peak of energy loss can lie far higher. Over 8 eV ε₁ often grazes zero, so the plasmon can be many eV wide, and another zero could have counted. Its energy hasn't been tested against measurement."], "values": {"unscreened_plasma_energy_of_free_electrons_eV": 4.94, "least_unscreened_plasma_energy_over_polarisations_eV": 4.86, "polarisation_of_plasmon_and_onset": "none, as they are those of the mean ε", "lowest_plasmon_eV": 10.95, "interband_onset_eV": null, "reflectance_percent": {"450 nm": 57, "550 nm": 58, "633 nm": 60, "650 nm": 60}, "permittivity_at_633_nm": {"ε1": -2.8, "ε2": 26}, "interband_ε2": {"0.5 eV": 144, "0.75 eV": 74, "1 eV": 40, "1.25 eV": 27, "1.5 eV": 28, "2 eV": 26, "3 eV": 20, "5 eV": 16}, "plasmonic_quality_−ε1/ε2_at_633_nm": 0.11, "colour_CIELAB": {"L*": 81, "a*": 1, "b*": 1, "C*": 2}, "sunlight_absorbed_by_an_opaque_piece_percent": 33, "daylight_through_a_10_nm_film_percent": 17, "width_of_hyperbolic_range_eV": 0.0, "absorption_of_a_small_sphere_in_water_um2_per_um3": {"400 to 700 nm": 11, "700 to 1350 nm": 4.0}, "mean_interband_ε2_from_800_to_2500_nm": 54}, "structure": {"cell": {"a": 4.557, "c": 8.233}, "sites": [["Ti", "2d", "1/3", "2/3", 0.2161], ["Nb", "1a", 0, 0, 0], ["Nb", "2d", "1/3", "2/3", 0.5695], ["Mo", "2c", 0, 0, 0.3368], ["Mo", "2d", "1/3", "2/3", 0.8907]], "relaxed_in": "r²SCAN", "starting_structure": "a calculated one from the Alexandria database"}, "ground_state": {"method": "r²SCAN", "program": "dft", "energy_above_hull_meV_per_atom": 22, "magnetic_order": "none"}, "notes_on_the_results": {"notes": ["The free electrons' plasma energy is 4.94 eV (5.0 across c and 4.9 along c). The mean ε₁ first rises through zero at 3.32 eV, but with an ε₂ of 18 that is too damped to count as a plasmon. The lowest zero that is sharp, or has little loss, is the plasmon at 10.95 eV.", "Up to 8 eV, the mean ε₂ of the transitions between bands has a local peak of 25 at 4.2 eV. It is already over 1 at 0.3 eV, the lowest energy that is looked at, so no onset is given. A clear window, in which it stays under 1 just above the plasmon, is looked for only where the plasmon lies under 5 eV.", "At 633 nm, depending on the polarisation, it reflects 59% across c and 62% along c, a contrast of 3 points.", "The absorption of a small sphere of it in water has no strong, clear peak between 0.5 and 5 eV, but rises to 25 μm² per μm³ by 5 eV. The sphere's plasmon needs ε₁ near −3.5 and a small ε₂.", "From 3.27 eV to 3.42 eV, ε₁ is negative for one polarisation and positive for another, and that is the widest of several such stretches. But to count as hyperbolic it has to be larger in size than ε₂ in both, and no such range is 0.05 eV wide. Within that stretch it comes nearest at 3.35 eV, where ε is 0.63 + 18i across c and −0.59 + 18i along c."]}, "run_times": {"this_property": ["r²SCAN single point with independent-particle optics (9 atoms, 450 k-points, 153 bands, k·p interpolation between the k-points): 1.8 min on 4 vCPUs (AMD EPYC)."]}}